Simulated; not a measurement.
{"formula": "BaSrZrNbO6", "space_group": "F-43m", "property": "Bader charges", "method": {"name": "r²SCAN, with Bader's analysis of the density", "program": "our DFT code", "known_error": "In our tests on over 100 crystals, our DFT code's and VASP's mean charges of an element differed by 0.01 e in the median, and by about 0.3 e at most, in perchlorates, where our DFT code's match a calculation with all the electrons."}, "notes": ["A Bader charge is not an oxidation state: in a salt it's usually smaller, and in an alloy it also counts how the atoms share the space.", "Our own script averages the atoms' charges, and gives any maximum of the density on a bond between two like atoms of a non-metal or metalloid to those atoms.", "Electrons between the atoms, as in an electride, count as an atom's unless the density has a maximum there."], "structure": {"cell": {"a": 8.245}, "sites": [["Ba", "4a", 0, 0, 0], ["Sr", "4b", 0.5, 0.5, 0.5], ["Zr", "4c", 0.25, 0.25, 0.25], ["Nb", "4d", 0.75, 0.75, 0.75], ["O", "24g", 0.5047, 0.25, 0.25]], "relaxed_in": "r²SCAN", "starting_structure": "a calculated one from the Materials Project"}, "values": {"mean_charges_e": {"Ba": 1.56, "Sr": 1.64, "Zr": 2.51, "Nb": 2.61, "O": -1.39}, "mean_basin_volumes_Å3": {"Ba": 21.7, "Sr": 17.4, "Zr": 10.1, "Nb": 9.5, "O": 13.6}}, "ground_state": {"method": "r²SCAN", "program": "our DFT code", "energy_above_hull_meV_per_atom": 42, "magnetic_order": "none"}, "run_times": {"this_property": ["Our DFT code, r²SCAN single point with Bader charges (10 atoms, 9×9×9 k-mesh): 13 s on 4 vCPUs (AMD EPYC)."]}}